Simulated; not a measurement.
{"formula": "LaYMn2Si2C", "space_group": "Cm", "property": "magnetic ground state among collinear orders", "method": {"name": "r²SCAN", "program": "dft", "known_error": "On metals of V to Ni other than oxides and halides in our tests, it told rightly whether a magnet has a net moment or is an antiferromagnet in 82 of 96, made strong magnets' net moments 14% too large on average, and gave moments to 13 of 22 that have no magnetic order. Its competing phases and elements may have used any of our builds. Put on one zero, their energies agreed within 0.13 meV per atom in nine of ten, but about one magnetic run in fifty ended in another state."}, "notes": ["The moments are spins alone, and a site's is that within a sphere whose radius is about 0.4 of its atom's shortest bond.", "A label such as Mn1 counts that element's sites, in the structure's order.", "The polarisation is averaged over about 0.1 eV, and is negative since it favours the spin of the negative moments.", "Moments that are too large can reverse the polarisation's sign, as they do in iron.", "In our tests r²SCAN made most magnetic metals' net moments too large, a few by over half. A weak moment can be several times too large, and even a large one may not be real."], "caution": "Some of these results are doubtful; see the notes after them.", "values": {"magnetic_order": "ferrimagnetic", "kind_of_order_is_decided_in_this_method": true, "net_moment_μB_per_formula_unit": 0.02, "magnetisation_T": 0.002, "site_moments_μB": {"Mn1": 2.67, "Mn2": -2.65}, "spin_polarisation_at_fermi_level_percent": -3, "list_of_orders": [{"order": "the ground state's order (spins opposed in all of the Mn1–Mn2 pairs at 2.90 Å, all at 3.83 Å and all at 5.40 Å)", "energy_meV_per_magnetic_atom": 0}, {"order": "spins opposed in all of the Mn1–Mn2 pairs at 2.90 Å, all at 3.83 Å and none at 5.40 Å", "energy_meV_per_magnetic_atom": 65}, {"order": "spins opposed in half of the Mn1–Mn2 pairs at 2.90 Å, all at 3.83 Å and all at 5.40 Å", "energy_meV_per_magnetic_atom": 121}, {"order": "spins opposed in all of the Mn1–Mn2 pairs at 2.90 Å, none at 3.83 Å and all at 5.40 Å", "energy_meV_per_magnetic_atom": 127}]}, "structure": {"cell": {"a": 11.115, "b": 4.036, "c": 7.163, "beta": 129.49}, "sites": [["La", "2a", 0, 0, 0], ["Y", "2a", 0.1315, 0, 0.5821], ["Mn", "2a", 0.3676, 0, 0.2101], ["Mn", "2a", 0.7712, 0, 0.381], ["Si", "2a", 0.4243, 0, 0.6033], ["Si", "2a", 0.7092, 0, -0.0236], ["C", "2a", 0.5742, 0, 0.3118]], "relaxed_in": "r²SCAN", "starting_structure": "a calculated one from the Open Quantum Materials Database"}, "ground_state": {"method": "r²SCAN", "program": "dft", "energy_above_hull_meV_per_atom": 25}, "notes_on_the_results": {"notes": ["By their coarse meshes of k-points, the list's energies can be several meV off.", "Its opposed Mn moments are equal, as in an antiferromagnet, and it counts as ferrimagnetic only because no symmetry relates their sites. Spins are opposed in all of the Mn1–Mn2 pairs at 2.90 Å and in all at 3.83 Å.", "This is the lowest state found from 18 collinear starts. The list's distances and energies, per Mn, are from rougher runs with fewer k-points, on the structure relaxed from parallel spins. Some spins of a parallel start turned over by themselves, so there is no relaxed parallel state to compare with. The list leaves out further states, from +132 up."]}}